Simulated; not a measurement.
{"formula": "Rb2AgMgCl5", "space_group": "Cmc2_1", "property": "electric field gradients and quadrupole couplings", "method": {"name": "r²SCAN+rVV10", "program": "dft", "known_error": "In our tests on 74 crystals, 83 quadrupole couplings of various elements lay typically 10% from the measured ones, and within 25% four times in five, though small ones can be far off."}, "notes": ["The gradients are for atoms at rest. Vzz is the tensor's principal value of largest size. A coupling is the size of eQVzz/h, for the isotope's tabulated quadrupole moment Q (Stone, IAEA, INDC(NDS)-0833, 2021). A site's number counts its element's sites in the structure's order.", "The remaining notes are on the crystal's structure and ground state.", "r²SCAN+rVV10 puts Cu's and Ag's filled d levels too high, so such a compound's gap is typically 1 to 2 eV too narrow, and can close."], "caution": "Some of these results are doubtful; see the notes after them.", "values": {"sites": {"Rb1": {"Vzz_1e21_V_per_m2": -6.01, "asymmetry": 0.07, "isotope": "87Rb", "quadrupole_coupling_size_MHz": 19.4, "highest_NQR_line_MHz": 9.72}, "Rb2": {"Vzz_1e21_V_per_m2": -2.77, "asymmetry": 0.31, "isotope": "87Rb", "quadrupole_coupling_size_MHz": 8.96, "highest_NQR_line_MHz": 4.55}, "Ag": {"Vzz_1e21_V_per_m2": 12.6, "asymmetry": 0.7}, "Mg": {"Vzz_1e21_V_per_m2": -1.1, "asymmetry": 0.67, "isotope": "25Mg", "quadrupole_coupling_size_MHz": 5.31, "highest_NQR_line_MHz": 1.48}, "Cl1": {"Vzz_1e21_V_per_m2": -2.86, "asymmetry": 0.62, "Vzz_axis": "at 57° to its shortest bond (to Mg)", "isotope": "35Cl", "quadrupole_coupling_size_MHz": 5.65, "highest_NQR_line_MHz": 3.0}, "Cl2": {"Vzz_1e21_V_per_m2": -5.99, "asymmetry": 0.84, "Vzz_axis": "along b", "isotope": "35Cl", "quadrupole_coupling_size_MHz": 11.8, "highest_NQR_line_MHz": 6.57}, "Cl3": {"Vzz_1e21_V_per_m2": 4.21, "asymmetry": 0.71, "Vzz_axis": "along a", "isotope": "35Cl", "quadrupole_coupling_size_MHz": 8.31, "highest_NQR_line_MHz": 4.49}, "Cl4": {"Vzz_1e21_V_per_m2": 5.72, "asymmetry": 0.5, "Vzz_axis": "along b (towards a neighbouring Mg)", "isotope": "35Cl", "quadrupole_coupling_size_MHz": 11.3, "highest_NQR_line_MHz": 5.88}, "Cl5": {"Vzz_1e21_V_per_m2": 8.8, "asymmetry": 0.3, "Vzz_axis": "towards a neighbouring Ag", "isotope": "35Cl", "quadrupole_coupling_size_MHz": 17.4, "highest_NQR_line_MHz": 8.82}}}, "structure": {"cell": {"a": 3.959, "b": 18.563, "c": 13.149}, "sites": [["Rb", "4a", 0, 0.1125, 0], ["Rb", "4a", 0, 0.1372, 0.3826], ["Ag", "4a", 0, 0.4592, 0.2437], ["Mg", "4a", 0, 0.2098, 0.6718], ["Cl", "4a", 0, 0.0769, 0.633], ["Cl", "4a", 0, 0.2822, 0.0461], ["Cl", "4a", 0, 0.3065, 0.3018], ["Cl", "4a", 0, 0.3408, 0.6887], ["Cl", "4a", 0, 0.4934, 0.9157]], "relaxed_in": "r²SCAN+rVV10", "starting_structure": "a calculated one from the Alexandria database"}, "ground_state": {"method": "r²SCAN+rVV10", "program": "dft", "energy_above_hull_meV_per_atom": 47, "magnetic_order": "none"}, "notes_on_the_results": {"notes": ["By Löwdin's projections, Cl2's p orbital along the axis of Vzz holds 1.96 electrons, and the two across it 1.91 each on average; Cl4's p orbital along the axis of Vzz holds 1.89 electrons, and the two across it 1.95 each on average; Cl5's p orbital along the axis of Vzz holds 1.82 electrons, and the two across it 1.95 each on average. These counts move charge from anions to cations, so they compare only between sites with like neighbours, and to about 0.03 electron. In our tests an imbalance of under 0.2 electron followed the gradient poorly.", "Where the asymmetry is near 1, Vzz's sign and axis say little."]}, "run_times": {"this_property": ["r²SCAN+rVV10 single point with electric field gradients (18 atoms, 80 k-points): 17 s on 16 vCPUs (Intel Xeon).", "r²SCAN+rVV10 single point (18 atoms, 80 k-points): 29 s on 16 vCPUs (Intel Xeon).", "Together these used 12 vCPU-minutes."]}}